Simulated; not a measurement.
{"material": "amorphous SiO₂/largely crystalline HfO₂ with an oxide layer of 75% Ac and 25% Sr", "family": "dipole layers between amorphous silica and largely crystalline hafnia", "design": {"dopant": "Ac", "codopant": "Sr", "share": 25}, "added_cations_1e14_per_cm2": {"Ac": 5.44, "Sr": 1.81}, "method": "Learned potentials made this structure. NEP89 quenched the two films, and PET-MAD relaxed them, and then, with every mass set to 25 u, melted the middle of the stack at 5000 K, held it at 3200 K for 4.5 ps, cooled it to 1400 K in 9 ps and then to 100 K, and relaxed it. r²SCAN at 500 eV (PAW, Γ point, dipole correction) then relaxed it for up to 12 steps, towards 0.12 eV/Å. Atoms tagged 0 stayed where the potentials put them, and those tagged 2 moved as one body. The undoped stacks' and crystalline oxides' values were calculated beforehand in the DFT code, with the same PAW files. A threshold shift is the vacuum step of a blank, which is the same stack with a layer of HfO₂, less this stack's.", "check_against_measurements": "This method missed its check: for six elements, differences between mean shifts were 0.32 V off, where 0.25 was allowed and predicting no change gives 0.44. That supports a large change's direction, and not its size. The other quantities are unchecked. No measured shift was compared for Ac. Measured with Sr alone, in other stacks: the most negative of five caps of unknown dose (Kirsch et al., Applied Physics Letters, 2008), whose shifts were 0.25 to 0.6 V in size (Sivasubramani et al., VLSI Symposium 2007).", "limits": "There is no silicon channel, gate metal or fixed charge, and the layer was put at the interface by hand. The potentials have no explicit long-range electrostatics. PET-MAD's energies favour large dipoles more than r²SCAN's do, so it probably exaggerates differences between layers. The slab's free faces can set its gap. The melt's height is fixed by an assumed volume for each oxide, which the added thickness mostly repeats.", "note": "This is one small glass. Its step scatters from glass to glass by 0.6 to 1.2 V, depending on the layer, so only the mean of many is a prediction. A state's shares are as the DFT code divides it among the atoms, and another division would give other shares.", "zero_of_the_shifts": "The blank only adds HfO₂ to HfO₂, which should shift nothing, yet its vacuum step lies 0.26 ± 0.05 V from that of the stack with no layer, for an unknown cause. So the zero of these shifts is unsure by about that much, and those from the blank were mostly more negative than the measured ones.", "threshold_shift_of_all_cells_V": {"mean": -0.721, "standard_error": 0.079, "cells": 128, "mean_from_the_stack_with_no_layer": -0.456}, "r2SCAN": {"vacuum_step_hafnia_less_silica_eV": -0.957, "slab_gap_eV": 4.297, "highest_filled_state_shares": {"O": 0.95, "Si": 0.02, "Hf": 0.01, "Ac": 0.02, "Sr": 0.0}, "lowest_empty_state_shares": {"O": 0.39, "Si": 0.0, "Hf": 0.61, "Ac": 0.0, "Sr": 0.0}, "threshold_shift_V": -0.872, "largest_force_left_eV_per_angstrom": 0.101, "dopants": {"Ac": {"effective_coordination_number": 5.7, "oxygen_bond_angstrom": 2.544, "share_of_its_oxygens_on_Si": 0.57, "share_of_its_oxygens_on_Hf": 0.43}, "Sr": {"effective_coordination_number": 6.25, "oxygen_bond_angstrom": 2.63, "share_of_its_oxygens_on_Si": 0.62, "share_of_its_oxygens_on_Hf": 0.46}}, "Si_O_Si_bridges": 41, "oxygens_on_one_Si": 14, "O_O_bonds": 0}, "structure_from_the_learned_potentials": {"cell_angstrom": [10.5, 10.5, 30.0], "elements": "O O Si O O Si O O O O Si Si O Si O O Si Si Si O Si O O O Si Si O O O O Si Si O O O O Si O O O O O Si O Si Si O Si O O O O Si O O O O O O O O Si O Si Si Si O O Si O O O O O Hf O O O O O O Hf Hf Hf Hf O Hf Hf O O O O O O O Hf O Hf O O O O O O Hf O Hf Hf O O Hf O Hf O O O O O Hf Hf Hf O O Hf O O O Hf O O O Hf Hf O O Hf O O O O Hf Hf O O O O Ac Ac O Sr O O Ac O O O Ac Sr O Ac O Ac O", "tags": "1001110011011110011100101001010001101000000101000011000101100111111101012112212121111221111122222121122112221122212211111111222211122122121122221111111111111111111", "positions_angstrom": [[3.754, 2.392, 14.461], [4.109, 6.675, 7.573], [1.584, 4.051, 8.096], [5.84, 9.273, 12.111], [6.584, 4.384, 11.302], [2.654, 5.426, 10.716], [2.352, 7.379, 5.82], [8.678, 5.124, 7.713], [5.211, 2.818, 9.502], [8.969, 3.862, 9.834], [1.629, 8.667, 6.54], [7.227, 5.733, 12.059], [8.231, 8.749, 12.754], [1.21, 7.576, 9.55], [4.65, 1.067, 12.569], [1.655, 8.47, 8.166], [7.398, 9.168, 8.629], [1.707, 9.254, 11.929], [9.856, 2.253, 15.205], [4.14, 4.837, 10.853], [3.836, 0.393, 6.398], [2.869, 3.189, 7.628], [1.313, 6.185, 14.868], [0.127, 3.354, 7.932], [2.218, 6.633, 13.617], [7.943, 5.652, 6.349], [7.91, 9.407, 5.529], [2.615, 6.876, 10.005], [6.96, 10.434, 7.709], [2.164, 5.551, 12.284], [5.672, 6.67, 7.993], [6.789, 10.482, 6.088], [5.194, 10.15, 5.848], [2.943, 1.7, 10.366], [3.302, 9.442, 11.683], [5.534, 3.272, 6.754], [7.265, 8.632, 11.519], [0.074, 8.82, 6.052], [6.182, 8.06, 8.688], [6.534, 6.389, 6.661], [7.602, 4.289, 5.477], [2.514, 9.981, 6.146], [3.943, 3.288, 6.398], [5.146, 0.283, 10.145], [9.007, 8.393, 6.255], [4.672, 10.285, 11.581], [3.984, 0.674, 8.003], [2.973, 6.073, 6.567], [8.116, 2.613, 7.38], [3.692, 1.853, 5.644], [8.825, 5.529, 11.844], [1.881, 4.373, 9.706], [9.042, 3.619, 8.227], [3.614, 4.779, 5.744], [7.008, 1.477, 5.444], [1.484, 8.034, 13.018], [8.846, 6.849, 5.702], [0.092, 6.288, 9.97], [0.275, 9.48, 16.545], [8.65, 8.45, 7.853], [5.913, 5.393, 8.961], [4.217, 1.451, 9.435], [0.162, 3.778, 11.662], [9.913, 4.919, 10.782], [5.087, 1.518, 14.11], [5.461, 4.314, 10.085], [6.814, 7.084, 11.256], [5.258, 0.143, 14.978], [7.038, 2.917, 6.214], [7.753, 9.438, 10.187], [1.665, 5.462, 7.318], [6.439, 2.398, 14.124], [0.471, 6.028, 24.55], [6.555, 1.119, 19.35], [2.661, 4.286, 20.456], [8.111, 7.769, 22.541], [5.391, 0.774, 22.736], [9.449, 4.235, 18.789], [8.156, 2.518, 24.496], [6.263, 9.172, 17.657], [0.466, 2.528, 24.555], [5.295, 9.695, 19.298], [2.555, 7.74, 20.249], [7.593, 7.547, 17.314], [5.173, 5.988, 18.997], [0.464, 9.531, 24.556], [6.864, 4.269, 24.123], [8.294, 7.852, 20.471], [1.305, 3.542, 17.6], [5.558, 2.668, 17.092], [9.336, 0.604, 18.843], [9.186, 6.067, 20.923], [8.112, 4.267, 22.538], [8.156, 9.514, 24.502], [5.391, 4.274, 22.733], [1.614, 7.779, 24.127], [0.141, 0.776, 22.739], [2.578, 0.8, 20.335], [2.861, 7.785, 22.54], [4.046, 2.515, 20.834], [0.962, 2.207, 14.906], [8.111, 0.766, 22.543], [5.391, 7.777, 22.735], [9.038, 2.495, 20.762], [5.243, 2.63, 19.032], [0.139, 7.779, 22.74], [4.276, 2.525, 23.022], [6.862, 7.77, 24.126], [6.991, 6.773, 19.38], [4.162, 5.946, 20.844], [1.612, 0.779, 24.13], [8.161, 6.013, 24.496], [9.527, 2.523, 23.024], [6.873, 9.369, 20.504], [5.715, 2.522, 24.55], [2.907, 9.53, 24.5], [3.895, 4.312, 18.764], [9.467, 2.228, 16.793], [8.288, 4.372, 20.35], [0.306, 9.496, 18.477], [10.449, 2.434, 18.676], [5.928, 6.283, 17.015], [8.7, 6.051, 16.554], [8.162, 0.575, 20.448], [2.862, 4.277, 22.537], [2.912, 6.029, 24.491], [2.909, 2.532, 24.499], [9.529, 6.023, 23.024], [9.134, 0.956, 14.485], [1.614, 5.91, 20.251], [6.438, 4.197, 19.602], [9.525, 9.526, 23.028], [6.86, 0.769, 24.128], [9.106, 8.179, 18.593], [5.718, 6.023, 24.547], [4.279, 6.026, 23.018], [9.404, 9.507, 20.938], [0.141, 4.274, 22.739], [4.246, 7.823, 19.03], [1.534, 9.557, 20.311], [1.616, 4.276, 24.125], [4.274, 9.526, 23.026], [5.714, 9.522, 24.554], [2.862, 0.783, 22.544], [3.989, 9.646, 20.892], [1.433, 2.625, 20.285], [1.985, 2.383, 12.472], [7.078, 4.38, 15.657], [4.007, 0.818, 18.789], [7.307, 0.638, 16.563], [1.394, 0.843, 18.436], [6.808, 5.809, 13.612], [9.931, 9.16, 14.4], [1.06, 0.071, 12.581], [0.9, 8.781, 10.595], [1.45, 7.788, 18.493], [2.746, 1.964, 16.588], [8.295, 2.587, 12.488], [7.801, 8.621, 15.631], [0.502, 5.815, 17.194], [9.102, 3.548, 14.561], [5.673, 8.192, 14.465], [3.737, 7.005, 13.965]]}, "structure_after_r2SCAN": {"cell_angstrom": [10.5, 10.5, 30.0], "elements": "O O Si O O Si O O O O Si Si O Si O O Si Si Si O Si O O O Si Si O O O O Si Si O O O O Si O O O O O Si O Si Si O Si O O O O Si O O O O O O O O Si O Si Si Si O O Si O O O O O Hf O O O O O O Hf Hf Hf Hf O Hf Hf O O O O O O O Hf O Hf O O O O O O Hf O Hf Hf O O Hf O Hf O O O O O Hf Hf Hf O O Hf O O O Hf O O O Hf Hf O O Hf O O O O Hf Hf O O O O Ac Ac O Sr O O Ac O O O Ac Sr O Ac O Ac O", "tags": "1001110011011110011100101001010001101000000101000011000101100111111101012112212121111221111122222121122112221122212211111111222211122122121122221111111111111111111", "positions_angstrom": [[3.797, 2.453, 14.378], [4.109, 6.675, 7.573], [1.584, 4.051, 8.096], [5.883, 9.284, 12.118], [6.608, 4.413, 11.286], [2.671, 5.428, 10.677], [2.352, 7.379, 5.82], [8.678, 5.124, 7.713], [5.28, 2.822, 9.476], [8.934, 3.855, 9.82], [1.629, 8.667, 6.54], [7.252, 5.789, 12.0], [8.359, 8.782, 12.649], [1.192, 7.56, 9.527], [4.485, 0.954, 12.536], [1.655, 8.47, 8.166], [7.398, 9.168, 8.629], [1.778, 9.27, 11.783], [9.868, 2.214, 14.956], [4.144, 4.808, 10.826], [3.836, 0.393, 6.398], [2.869, 3.189, 7.628], [1.272, 6.286, 14.733], [0.127, 3.354, 7.932], [2.249, 6.649, 13.519], [7.943, 5.652, 6.349], [7.91, 9.407, 5.529], [2.606, 6.873, 9.971], [6.96, 10.434, 7.709], [2.187, 5.536, 12.237], [5.672, 6.67, 7.993], [6.789, 10.482, 6.088], [5.194, 10.15, 5.848], [2.981, 1.706, 10.273], [3.353, 9.352, 11.395], [5.534, 3.272, 6.754], [7.304, 8.653, 11.505], [0.074, 8.82, 6.052], [6.182, 8.06, 8.688], [6.534, 6.389, 6.661], [7.602, 4.289, 5.477], [2.514, 9.981, 6.146], [3.943, 3.288, 6.398], [5.246, 0.323, 10.133], [9.007, 8.393, 6.255], [4.694, 10.228, 11.511], [3.984, 0.674, 8.003], [2.973, 6.073, 6.567], [8.116, 2.613, 7.38], [3.692, 1.853, 5.644], [8.846, 5.601, 11.787], [1.904, 4.369, 9.681], [9.042, 3.619, 8.227], [3.614, 4.779, 5.744], [7.008, 1.477, 5.444], [1.605, 8.047, 12.873], [8.846, 6.849, 5.702], [0.082, 6.28, 9.881], [0.817, 9.809, 16.328], [8.65, 8.45, 7.853], [5.913, 5.393, 8.961], [4.282, 1.459, 9.417], [0.171, 3.806, 11.578], [9.902, 4.938, 10.749], [5.053, 1.495, 14.009], [5.488, 4.313, 10.086], [6.853, 7.122, 11.16], [5.112, 0.167, 14.965], [7.038, 2.917, 6.214], [7.751, 9.487, 10.163], [1.665, 5.462, 7.318], [6.471, 2.234, 13.864], [0.625, 6.002, 24.24], [6.649, 1.057, 19.089], [2.832, 4.217, 20.134], [8.265, 7.743, 22.231], [5.545, 0.748, 22.426], [9.678, 4.236, 18.582], [8.31, 2.492, 24.186], [6.32, 9.074, 17.309], [0.62, 2.502, 24.245], [5.453, 9.674, 18.966], [2.745, 7.675, 19.925], [7.805, 7.445, 17.078], [5.361, 5.928, 18.708], [0.618, 9.505, 24.246], [7.017, 4.243, 23.813], [8.502, 7.819, 20.164], [1.487, 3.328, 17.361], [5.915, 2.605, 16.808], [9.435, 0.537, 18.503], [9.377, 6.039, 20.646], [8.265, 4.241, 22.228], [8.31, 9.488, 24.191], [5.544, 4.248, 22.423], [1.767, 7.753, 23.817], [0.295, 0.75, 22.429], [2.744, 0.78, 20.075], [3.015, 7.759, 22.23], [4.2, 2.473, 20.536], [0.952, 2.154, 14.628], [8.265, 0.74, 22.233], [5.544, 7.751, 22.425], [9.152, 2.463, 20.455], [5.367, 2.586, 18.653], [0.293, 7.753, 22.43], [4.429, 2.498, 22.712], [7.016, 7.743, 23.816], [7.214, 6.647, 19.139], [4.31, 5.922, 20.561], [1.765, 0.753, 23.82], [8.314, 5.987, 24.186], [9.68, 2.497, 22.714], [7.064, 9.292, 20.126], [5.868, 2.496, 24.24], [3.061, 9.504, 24.19], [4.081, 4.29, 18.459], [9.518, 2.301, 16.555], [8.426, 4.366, 20.049], [0.522, 9.47, 18.244], [10.576, 2.409, 18.421], [6.042, 6.283, 16.76], [8.84, 5.93, 16.405], [8.297, 0.544, 20.114], [3.016, 4.251, 22.227], [3.066, 6.003, 24.181], [3.063, 2.506, 24.189], [9.682, 5.997, 22.714], [9.146, 0.867, 14.352], [1.788, 5.846, 19.846], [6.596, 4.119, 19.289], [9.678, 9.5, 22.717], [7.014, 0.743, 23.817], [9.339, 8.129, 18.294], [5.872, 5.996, 24.237], [4.433, 6.0, 22.708], [9.574, 9.494, 20.635], [0.294, 4.248, 22.429], [4.426, 7.767, 18.745], [1.724, 9.47, 20.061], [1.77, 4.25, 23.815], [4.428, 9.5, 22.716], [5.867, 9.496, 24.244], [3.016, 0.757, 22.234], [4.186, 9.632, 20.595], [1.576, 2.62, 20.108], [2.083, 2.469, 12.378], [7.174, 4.297, 15.42], [4.12, 0.78, 18.457], [7.429, 0.598, 16.272], [1.492, 0.812, 18.396], [6.804, 5.917, 13.531], [10.118, 9.11, 14.26], [1.188, 0.075, 12.482], [0.856, 8.781, 10.529], [1.672, 7.793, 18.165], [2.61, 1.357, 16.231], [8.314, 2.384, 12.258], [8.051, 8.57, 15.485], [0.706, 5.697, 17.06], [9.11, 3.452, 14.227], [5.648, 8.151, 14.577], [3.76, 6.966, 13.93]]}, "run_times": ["melt and quench of 2 cells with the learned potential PET-MAD, 64 runs (163 atoms): 2,123 to 6,211 s each on 4 vCPUs (AMD EPYC, Intel Xeon).", "r²SCAN relaxation, 128 runs (163 atoms): 343 to 2,501 s each on 16 vCPUs (AMD EPYC, Intel Xeon).", "HSE06 single point, 4 runs (163 atoms): 776 to 2,224 s each on 16 vCPUs (AMD EPYC, Intel Xeon)."]}